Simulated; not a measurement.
{"formula": "Cs4CdSb2Cl12", "space_group": "R-3m", "property": "dielectric response", "method": {"name": "r²SCAN perturbation theory for the field, and r²SCAN+rVV10 finite displacements for the vibrations, at 0 K", "program": "dft", "known_error": "In our tests against measurements, in r²SCAN, electronic permittivities of main-group and closed-shell compounds were typically 4% too high (65 crystals), and static ones under 20 were 4% off (85, mostly measured at room temperature)."}, "notes": ["The indices and the reflectance, at normal incidence, hold well below the gap and above the vibrations, and the polarisability is by Clausius and Mossotti's relation. A single permittivity is a mean over directions, and the single index and the reflectance follow from the mean electronic permittivity. The principal indices are listed lowest first, and the birefringence is their spread.", "Tensors have x along a and y in the plane of a and b, and a Born tensor is that of the atom at its site's listed position, with a row for each direction of the field. An element's sites are numbered in the structure's order.", "The listed frequencies are harmonic, at Γ and transverse, with each degenerate set given once. Stability away from Γ wasn't calculated.", "The values leave out spin–orbit coupling.", "The remaining notes are on the crystal's structure and ground state.", "The gap of a halide in r²SCAN+rVV10 is typically 25 to 35% too narrow, by our tests."], "values": {"static_permittivity": 8.41, "electronic_permittivity": 3.33, "ionic_permittivity": 5.08, "refractive_index": 1.82, "principal_refractive_indices": [1.824, 1.824, 1.827], "birefringence": 0.003, "reflectance_below_the_gap": 0.085, "electronic_polarisability_Å3_per_formula_unit": 62.2, "static_permittivity_tensor": [[8.52, 0, 0], [0, 8.52, 0], [0, 0, 8.2]], "electronic_permittivity_tensor": [[3.33, 0, 0], [0, 3.33, 0], [0, 0, 3.34]], "born_charges_e": [{"site": "Cs1", "mean": 1.32, "tensor": [[1.24, 0, 0], [0, 1.24, 0], [0, 0, 1.49]]}, {"site": "Cs2", "mean": 1.29, "tensor": [[1.37, 0, 0], [0, 1.37, 0], [0, 0, 1.15]]}, {"site": "Cd", "mean": 3.04, "tensor": [[3.1, 0, 0], [0, 3.1, 0], [0, 0, 2.91]]}, {"site": "Sb", "mean": 3.97, "tensor": [[3.88, 0, 0], [0, 3.88, 0], [0, 0, 4.15]]}, {"site": "Cl1", "mean": -1.2, "tensor": [[-1.47, 0.5, 0.71], [0.5, -0.89, -0.41], [0.74, -0.43, -1.25]]}, {"site": "Cl2", "mean": -1.5, "tensor": [[-1.82, 0.56, 0.87], [0.56, -1.18, -0.5], [0.73, -0.42, -1.5]]}], "infrared_active_frequencies_cm-1": [40, 44, 54, 62, 64, 85, 98, 105, 108, 111, 128, 144, 212, 220, 266, 297], "permittivity_that_each_adds": [0.01, 0.02, 1.02, 0.5, 0.18, 0.04, 1.01, 0.15, 0.38, 0.02, 0.01, 0.01, 1.06, 0.55, 0.11, 0.01], "other_optical_frequencies_cm-1": [26, 30, 39, 41, 46, 50, 60, 60, 69, 78, 82, 88, 109, 121, 125, 140, 160, 253, 276, 304], "highest_polar_longitudinal_frequency_cm-1": 302}, "structure": {"cell": {"a": 7.505, "c": 36.646}, "sites": [["Cs", "6c", 0, 0, 0.1237], ["Cs", "6c", 0, 0, 0.3744], ["Cd", "3a", 0, 0, 0], ["Sb", "6c", 0, 0, 0.2446], ["Cl", "18h", 0.1601, 0.8399, 0.2071], ["Cl", "18h", 0.1621, 0.8379, 0.9586]], "relaxed_in": "r²SCAN+rVV10", "starting_structure": "a calculated one from the Open Quantum Materials Database"}, "ground_state": {"method": "r²SCAN+rVV10", "program": "dft", "energy_above_hull_meV_per_atom": 0, "magnetic_order": "none"}, "notes_on_the_results": {"notes": ["Of the 5.08 that the ions add to the mean permittivity, 1.06 comes from the vibration at 212 cm⁻¹ (kinetic energy 82% Cl and 11% Sb), 1.02 from that at 54 cm⁻¹ (58% Cs, 16% Sb, 16% Cl and 10% Cd) and 1.01 from that at 98 cm⁻¹ (77% Cl and 14% Cd). The polar vibrations' mean frequency, weighted by what each adds and taken over inverse squares, is 84 cm⁻¹.", "The lowest optical vibration's kinetic energy is 100% Cl, and the highest one's 84% Cl and 16% Sb.", "The structure's symmetry forbids piezoelectricity."]}, "run_times": {"this_property": ["r²SCAN+rVV10 finite-difference Γ-point phonons with their ground state (19 atoms, 32 k-points): 87 s on 16 vCPUs (AMD EPYC).", "r²SCAN DFPT permittivity and Born charges with their ground state (19 atoms, 32 k-points, further k-points of its own for the field's response): 38 s on 16 vCPUs (AMD EPYC).", "Together these used 33 vCPU-minutes."]}}